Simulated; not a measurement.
{"formula": "CsAs2Se3", "space_group": "Pnma", "property": "self-trapping of a carrier as a small polaron", "of": {"carrier": "hole"}, "method": {"name": "r²SCAN+rVV10 supercell at one k-point, searched from several distortions in PBEsol, with the carrier's self-interaction avoided by taking its energy from an orbital of the distorted, neutral cell and its forces from a run with a twentieth of it, and corrected for the cell's size", "program": "VASP 6.6.1, with our DFT code for the permittivities, and pydefect 0.10.1 for the correction", "known_error": "In 34 cases in oxides and halides, of which only three were free holes, it agreed with measurement on whether a carrier traps itself."}, "notes": ["The remaining notes are on the crystal's structure and ground state.", "The gap in r²SCAN+rVV10 is typically 20 to 30% too narrow, by our tests."], "caution": "Some of these results are doubtful; see the notes after them.", "structure": {"cell": {"a": 14.734, "b": 7.474, "c": 13.357}, "sites": [["Cs", "4c", 0.0808, 0.25, 0.0964], ["Cs", "4c", 0.4061, 0.25, 0.0886], ["As", "4c", 0.2896, 0.25, 0.434], ["As", "4c", 0.4852, 0.25, 0.7785], ["As", "8d", 0.2439, 0.5812, 0.2275], ["Se", "4c", 0.0945, 0.25, 0.5936], ["Se", "4c", 0.3918, 0.25, 0.57], ["Se", "8d", 0.1151, 0.5117, 0.3372], ["Se", "8d", 0.1396, 0.0085, 0.8545]], "relaxed_in": "r²SCAN+rVV10", "starting_structure": "a calculated one from the Materials Project"}, "values": {"trapping_energy_eV": null}, "ground_state": {"method": "r²SCAN+rVV10", "program": "our DFT code", "energy_above_hull_meV_per_atom": 0, "magnetic_order": "none"}, "notes_on_the_results": {"notes": ["The supercell has 96 atoms, and its images lie 14.9 Å apart. In that cell, at one mean-value k-point, away from Γ, VASP relaxed six starting distortions with PBEsol, and then with r²SCAN+rVV10 the two lowest that stayed localised and the likeliest that didn't. In r²SCAN+rVV10, at that k-point, the undistorted cell's highest filled orbital is 77% on Se and 22% on As, counting only what lies within spheres about the atoms. The hole's level is the energy of the highest filled orbital of the distorted, neutral cell.", "The numbers below aren't settled, and the hole may not be trapped at all, since it is spread over many atoms, and bound only by the correction for the cell's size.", "A localised hole gains only 0.04 eV over a free one at the valence-band top, which is too little to tell whether it traps itself. Its level lies 0.31 eV above that edge, and the distortion costs 0.27 eV of that. In this small cell the hole is on the verge of spreading out, so these numbers are for the lowest-energy structure in which it stayed localised. The true polaron may be a little wider, with a slightly different energy, and its level's depth is less certain than usual.", "19% of its orbital is on one Se, with 15% on one As and 22% in all on two more Se nearby. The first Se's bond to As, of 2.35 Å, shortens by 0.04 Å, and its 3 bonds to Cs, of 3.71 to 3.74 Å, lengthen by between 0.02 and 0.04 Å.", "These energies already include pydefect's correction for the cell's small size, mostly for the ions' polarisation beyond it. It lowers the hole's energy by 0.08 eV and deepens its level by 0.16 eV, but those parts depend on the supercell, and only the totals belong to the crystal. The correction uses a high-frequency permittivity of 6.7 to 8.2 by axis, and a static permittivity of 10.2 to 16.5 by axis.", "Other starting structures left the hole on and around one Se of another site (one with 1 As and 3 Cs neighbours), 0.07 eV higher (too little to tell which is truly lower). A lower state may have been missed, since the starting structures covered three of the four sites of Se and none of the three sites of As. Spin–orbit coupling is left out, which on Se could change the trapping energy by a tenth of an eV or more.", "Hopping barrier: not settled, since hops are searched for in PBEsol, which doesn't hold the hole in this state."]}, "run_times": {"this_property": ["Our DFT code, r²SCAN single point, 2 runs (48 atoms): 22 s (12 k-points) and 33 s (45 k-points) on 16 vCPUs (AMD EPYC).", "Our DFT code, r²SCAN single point with band energies, 2 runs (48 atoms, 12 k-points): 90 s (bands at 65 k-points) and 1.9 min (bands at 57 k-points) on 16 vCPUs (AMD EPYC).", "Our DFT code, r²SCAN DFPT Γ-point phonons, permittivity and Born charges with their ground state (48 atoms, 12 k-points, further k-points of its own for the field's response): 8.6 min on 16 vCPUs (AMD EPYC).", "pydefect, finite-size charge corrections, 7 runs: 3 to 5 s each on 4 vCPUs, summing to 30 s."]}}